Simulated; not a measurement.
{"formula": "Y2Bi2O7", "space_group": "P2_1", "property": "band gap under pressure", "method": {"name": "r²SCAN, from cells of slightly less and more volume with the shape and atoms relaxed, at 0 K", "program": "dft", "known_error": "In our tests of r²SCAN on nine mostly stiff crystals without moments, the gap's dE/d ln V was on average 1.0 eV from the measured one and its dE/dP 7 meV per GPa, though a soft crystal's error per GPa can be many times that."}, "notes": ["The slopes leave out spin–orbit coupling, which can change them.", "The remaining notes are on the crystal's structure and ground state.", "The gap in r²SCAN is typically 20 to 30% too narrow, by our tests."], "caution": "Some of these results are doubtful; see the notes after them.", "values": {"gap_slope_with_pressure_meV_per_GPa": null, "gap_slope_with_log_volume_eV": null, "least_direct_gap_slope_with_log_volume_eV": null, "hydrostatic_bulk_modulus_GPa": 108}, "structure": {"cell": {"a": 8.407, "b": 5.556, "c": 13.847, "beta": 98.23}, "sites": [["Y", "2a", 0.1226, 0, 0.0432], ["Y", "2a", 0.2721, 0.4428, 0.8702], ["Y", "2a", 0.3116, 0.8717, 0.6494], ["Y", "2a", 0.3209, 0.4459, 0.4519], ["Bi", "2a", 0.0061, 0.931, 0.7918], ["Bi", "2a", 0.0081, 0.4243, 0.5993], ["Bi", "2a", 0.3529, 0.9379, 0.2923], ["Bi", "2a", 0.4294, 0.4512, 0.154], ["O", "2a", 0.0499, 0.2257, 0.9053], ["O", "2a", 0.1023, 0.7177, 0.9246], ["O", "2a", 0.1195, 0.7049, 0.522], ["O", "2a", 0.141, 0.6971, 0.33], ["O", "2a", 0.1439, 0.5886, 0.7219], ["O", "2a", 0.1635, 0.1692, 0.3759], ["O", "2a", 0.2127, 0.2267, 0.5837], ["O", "2a", 0.2118, 0.2551, 0.1756], ["O", "2a", 0.3096, 0.7795, 0.1411], ["O", "2a", 0.3329, 0.0815, 0.8129], ["O", "2a", 0.3792, 0.3149, 0.0172], ["O", "2a", 0.4404, 0.5465, 0.3123], ["O", "2a", 0.4527, 0.6426, 0.7853], ["O", "2a", 0.4648, 0.7017, 0.5518]], "relaxed_in": "r²SCAN", "starting_structure": "a calculated one from the Alexandria database"}, "ground_state": {"method": "r²SCAN", "program": "dft", "energy_above_hull_meV_per_atom": 76, "band_gap_eV": 1.63, "band_gap_with_spin_orbit_eV": 1.65, "magnetic_order": "none"}, "notes_on_the_results": {"notes": ["With 2% less and more volume (steps of 0.02 in ln V), and the shape and atoms relaxed, the pressure changes by +2.30 and −2.01 GPa, which is a bulk modulus of 108 GPa. Each 1% of volume changes a by 0.40%, b by 0.31% and c by 0.29%, and the angles too.", "The r²SCAN gap changes by +16 meV when squeezed and by −29 meV when stretched. Those make no single slope. The squeezed side alone gives a dE/d ln V of −0.80 eV and the stretched side −1.43, and neither counts as a result.", "The least direct gap changes by +19 meV when squeezed and by −29 meV when stretched. Those make no single slope. The squeezed side alone gives a dE/d ln V of −0.97 eV and the stretched side −1.44, and neither counts as a result."]}, "run_times": {"this_property": ["r²SCAN relaxation in a fixed cell, 9 runs (44 atoms, 72 k-points): from 81 s (6 steps) to 3.8 min (10 steps) on 16 vCPUs (AMD EPYC), summing to 22 min.", "r²SCAN single point with band energies, 3 runs (44 atoms, 18 k-points, bands at 32 k-points): 25 to 34 s each on 16 vCPUs, summing to 88 s.", "Together these used 6.3 vCPU-hours."]}}